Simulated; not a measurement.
{"formula": "C11H9BrCl2O2", "space_group": "P-1", "property": "refractive index and optical absorption", "method": {"name": "r²SCAN+rVV10 by independent particles, moved to HSE06's gap, without excitons, local fields, phonons or spin–orbit coupling", "program": "dft", "known_error": "In our tests on three crystals of molecules or rare-gas atoms the refractive index was 6 to 9% too high, partly because their relaxed cells are denser than the measured ones."}, "notes": ["Local fields, which are strong in a molecule or a molecular ion, would lower the index most along its bonds, and can halve the birefringence, though they hardly changed a carbonate's.", "The onsets rest on HSE06's gap, which is too narrow in such crystals, and leave out excitons, which lower a real edge and so take back much of that error, or reverse it. In our two tests, that gap lay 0.3 and 0.4 eV above the measured edge of absorption.", "Coordinates of k are in the reciprocal axes of the conventional cell.", "The remaining notes are on the crystal's structure and ground state.", "In a crystal of molecules, the gap in r²SCAN+rVV10 was typically 35 to 45% narrower than by G₀W₀ in our tests."], "structure": {"cell": {"a": 7.583, "b": 8.787, "c": 9.185, "alpha": 77.68, "beta": 87.94, "gamma": 72.97}, "sites": [["C", "2i", 0.0319, 0.2834, 0.1698], ["C", "2i", 0.1006, 0.6583, 0.3477], ["C", "2i", 0.1731, 0.3622, 0.1065], ["C", "2i", 0.1947, 0.5, 0.167], ["C", "2i", 0.2701, 0.0472, 0.9789], ["C", "2i", 0.2775, 0.3282, 0.9882], ["C", "2i", 0.2915, 0.1993, 0.9091], ["C", "2i", 0.3, 0.9198, 0.9059], ["C", "2i", 0.344, 0.2161, 0.7591], ["C", "2i", 0.352, 0.9435, 0.7583], ["C", "2i", 0.3739, 0.0911, 0.6832], ["H", "2i", -0.0134, 0.2234, 0.0929], ["H", "2i", 0.0186, 0.6536, 0.4471], ["H", "2i", 0.0424, 0.7717, 0.2668], ["H", "2i", 0.0851, 0.6336, 0.7891], ["H", "2i", 0.2429, 0.6479, 0.3746], ["H", "2i", 0.241, 0.0244, 0.0965], ["H", "2i", 0.2908, 0.8021, 0.9651], ["H", "2i", 0.3629, 0.4077, 0.9479], ["H", "2i", 0.4126, 0.1097, 0.5678], ["O", "2i", 0.0931, 0.5217, 0.2872], ["O", "2i", 0.2907, 0.5859, 0.1139], ["Br", "2i", 0.1241, 0.1065, 0.3499], ["Cl", "2i", 0.3667, 0.4002, 0.6596], ["Cl", "2i", 0.3955, 0.7839, 0.6667]], "relaxed_in": "r²SCAN+rVV10", "starting_structure": "a measured one from the Crystallography Open Database"}, "values": {"refractive_index_at_long_wavelengths": 1.85, "electronic_permittivity": 3.42, "refractive_index_at_589_nm": 1.93, "refractive_index_at_589_nm_by_polarisation": {"at 25° from a": 1.6, "at 40° from b": 1.95, "at 33° from c": 2.21}, "birefringence_at_long_wavelengths": 0.471, "birefringence_at_589_nm": 0.609, "abbe_number": 11, "onset_of_direct_absorption_at_1_per_μm_eV": 3.56, "onset_above_band_gap_eV": 0.03, "onset_of_direct_absorption_at_10_per_μm_eV": 3.56, "direct_absorption_at_589_nm_per_μm": 0, "efficiency_of_an_ideal_solar_cell_0.5_μm_thick_by_direct_absorption_percent": 1.0}, "ground_state": {"method": "r²SCAN+rVV10", "program": "dft", "energy_above_hull_meV_per_atom": 238, "magnetic_order": "none"}, "notes_on_the_results": {"notes": ["Every transition is moved up by 0.73 eV, which makes the least direct gap 3.56 eV, as in HSE06. The band gap in HSE06 is 3.52 eV, and without phonons nothing is absorbed between the two.", "The transition across r²SCAN+rVV10's least direct gap, at a point near k = (0.33, 0.25, 0.33), is allowed: its Kane energy 2|p|²/m is 1.67 eV, as a mean over polarisations.", "Some polarisation reaches 1 per μm at 3.56 eV, and at 4.17 eV all of them do, a spread of 0.62 eV. The first polarisation lies at 41° from c and the last at 32° from a, 89° apart.", "Up to 11 eV, the mean ε₂, smoothed by 0.1 eV, has peaks of 5.3 at 3.7 eV, 1.9 at 5.2 eV, 3.0 at 5.7 eV and 1.8 at 7.5 eV.", "The remaining notes are on the crystal's structure and ground state.", "Its volume ends 7% smaller than in the measured structure from which it began. The calculation leaves out thermal and zero-point expansion."]}, "run_times": {"this_property": ["HSE06 single point with band energies (50 atoms, 18 k-points, bands at 8 k-points): 25 s on 32 vCPUs (Intel Xeon).", "r²SCAN+rVV10 single point with independent-particle optics (50 atoms, 36 k-points, 217 bands, k·p interpolation between the k-points): 50 s on 16 vCPUs (AMD EPYC).", "r²SCAN+rVV10 single point with independent-particle optics (50 atoms, 36 k-points, 1 k-point for the optics, 73 empty bands): 30 s on 16 vCPUs (AMD EPYC).", "Together these used 35 vCPU-minutes."]}}